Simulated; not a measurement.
{"formula": "MgNi2Si", "space_group": "P6_3/mmc", "property": "electric field gradients and quadrupole couplings", "method": {"name": "r²SCAN", "program": "our DFT code", "known_error": "In our tests on 74 crystals, 83 quadrupole couplings of various elements lay typically 10% from the measured ones, and within 25% four times in five, though small ones can be far off."}, "notes": ["The gradients are for atoms at rest. Vzz is the tensor's principal value of largest size. A coupling is the size of eQVzz/h, for the isotope's tabulated quadrupole moment Q (Stone, IAEA, INDC(NDS)-0833, 2021).", "The gradient at Ni is less sure than the known error says. In our repeats of gradients over 0.3 × 10²¹ V/m² that passed our other checks, our DFT code's and VASP's sizes differed by over a quarter at 17 of 48 sites of Ni and 12 of 44 of Ir, against 4% of all others."], "caution": "Some of these results are doubtful; see the notes after them.", "values": {"sites": {"Mg": {"Vzz_1e21_V_per_m2": -1.07, "asymmetry": 0.0, "Vzz_axis": "along c (towards a neighbouring Ni)", "isotope": "25Mg", "quadrupole_coupling_size_MHz": 5.14, "highest_NQR_line_MHz": 1.54}, "Ni": {"Vzz_1e21_V_per_m2": -1.38, "asymmetry": 0.0, "isotope": "61Ni", "quadrupole_coupling_size_MHz": 5.4, "highest_NQR_line_MHz": 2.7}, "Si": {"Vzz_1e21_V_per_m2": 6.04, "asymmetry": 0.0}}}, "structure": {"cell": {"a": 3.868, "c": 8.13}, "sites": [["Mg", "2c", "1/3", "2/3", 0.25], ["Ni", "4f", "1/3", "2/3", 0.5716], ["Si", "2a", 0, 0, 0]], "relaxed_in": "r²SCAN", "starting_structure": "a guess, made by putting other elements into another crystal's structure, and relaxing or resizing it with learned potentials"}, "ground_state": {"method": "r²SCAN", "program": "our DFT code", "energy_above_hull_meV_per_atom": 83, "magnetic_order": "none"}, "notes_on_the_results": {"notes": ["At Ni and Si, a coarser mesh of k-points may change the gradient by up to a quarter, or by 0.04 × 10²¹ V/m² where it is small."]}, "run_times": {"this_property": ["Our DFT code, r²SCAN single point with electric field gradients (8 atoms, 4,410 k-points): 6 s on 16 vCPUs (AMD EPYC).", "Our DFT code, r²SCAN single point with electric field gradients (8 atoms, 2,312 k-points): 22 s on 4 vCPUs (Intel Xeon).", "Together these used 3.1 vCPU-minutes."]}}